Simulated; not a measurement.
{"formula": "La2ScTiO6", "space_group": "P2_1/c", "property": "Bader charges", "method": {"name": "r²SCAN+U (U = 1.4 eV on Ti), with Bader's analysis of the density", "program": "our DFT code", "known_error": "In our tests on over 100 crystals, our DFT code's and VASP's mean charges of an element differed by 0.01 e in the median, and by about 0.3 e at most, in perchlorates, where our DFT code's match a calculation with all the electrons."}, "notes": ["A Bader charge is not an oxidation state: in a salt it's usually smaller, and in an alloy it also counts how the atoms share the space.", "Our own script averages the atoms' charges, and gives any maximum of the density on a bond between two like atoms of a non-metal or metalloid to those atoms.", "The remaining notes are on the crystal's structure and ground state.", "r²SCAN+U can choose the wrong magnetic order, or give one to a crystal that really has none.", "A U can give moments to a compound with one d electron that really has none, as it does the metal SrVO₃, and VO₂, whose ions really pair."], "caution": "The crystal's structure or ground state is in some doubt; see the notes after the results.", "structure": {"cell": {"a": 5.665, "b": 5.725, "c": 9.752, "beta": 124.97}, "sites": [["La", "4e", 0.2623, 0.0487, 0.7521], ["Sc", "2a", 0, 0, 0], ["Ti", "2d", 0.5, 0, 0.5], ["O", "4e", 0.162, 0.0199, 0.2539], ["O", "4e", 0.2524, 0.7006, 0.045], ["O", "4e", 0.3456, 0.2062, 0.0509]], "relaxed_in": "r²SCAN+U (U = 1.4 eV on Ti)", "starting_structure": "a calculated one from the Alexandria database"}, "values": {"mean_charges_e": {"La": 2.12, "Sc": 2.06, "Ti": 2.06, "O": -1.39}, "mean_basin_volumes_Å3": {"La": 17.9, "Sc": 8.1, "Ti": 7.8, "O": 13.0}}, "ground_state": {"method": "r²SCAN+U", "program": "our DFT code", "energy_above_hull_meV_per_atom": 3, "magnetic_order": "ferromagnetic", "kind_of_order_is_decided_in_this_method": false}, "notes_on_the_results": {"notes": ["The remaining notes are on the crystal's structure and ground state.", "The magnetic order is undecided, since the lowest states are too close to rank with confidence.", "The gap depends on the order: in r²SCAN+U and on the same k-points, another state, with opposed spins and no net moment, has a gap that is 0.15 eV wider."]}, "run_times": {"this_property": ["Our DFT code, r²SCAN+U single point with Bader charges (20 atoms, 192 k-points, spin-polarised): 57 s on 16 vCPUs (AMD EPYC)."]}}